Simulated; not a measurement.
{"formula": "CaLaCuTe2Se", "space_group": "Cmcm", "property": "relaxed structure and formation energy", "method": {"name": "r²SCAN+rVV10", "program": "dft"}, "notes": ["A learned potential took the relaxation's first steps, and DFT finished it. No distortion of lower symmetry was looked for, except any that an order of spins or orbitals brings, so the crystal may be unstable against one.", "The values with spin–orbit coupling rest on a further run, with no atom moved. All the others leave it out.", "The hull is built from a list of measured and predicted phases of these elements, in the same method. Most of those were relaxed by a learned potential and then loosely by DFT, which in a few left the potential's cell as it was.", "In our tests the cohesive energies of 22 transition metals missed by 0.4 eV per atom on average, and a compound carries its elements' errors in proportion.", "Our list of phases has no other structure of this formula, so none was compared.", "r²SCAN+rVV10 puts Cu's and Ag's filled d levels too high, so such a compound's gap is typically 0.6 to 1.1 eV too narrow, and can close."], "values": {"formation_energy_eV_per_atom": -1.494, "energy_above_hull_meV_per_atom": 106, "cohesive_energy_eV_per_atom": 4.54, "band_gap_eV": 0.92, "gap_is_direct": false, "least_direct_gap_eV": 1.26, "density_g_per_cm3": 5.74, "volume_Å3_per_atom": 27.83, "magnetic_order": "none", "formation_energy_with_spin_orbit_eV_per_atom": -1.489, "band_gap_with_spin_orbit_eV": 0.82, "least_direct_gap_with_spin_orbit_eV": 1.16, "dimensions_of_bonding": 3, "is_polar": false, "nearest_neighbours_Å": {"Cu–Se": 2.56, "Cu–Te": 2.62, "La–Se": 3.01, "Ca–Se": 3.03}, "neighbours": {"Ca": "2 Se at 3.03 Å, 6 Te (4 at 3.27 and 2 at 3.87 Å) and 1 Cu at 3.58 Å", "La": "2 Se at 3.01 Å, 4 Te at 3.16 Å and 4 Cu at 3.54 Å [LaSe₂Te₄ octahedron, angles 85 to 95°]", "Cu": "2 Se at 2.56 Å, 2 Te at 2.62 Å and 4 La at 3.54 Å [CuSe₂Te₂ tetrahedron, angles 93 to 113°]", "Te": "1 Cu at 2.62 Å, 2 La at 3.16 Å and 3 Ca (2 at 3.27 and 1 at 3.87 Å)", "Se": "2 Cu at 2.56 Å (113° apart), 2 La at 3.01 Å and 2 Ca at 3.03 Å"}, "lowest_mixture_of_other_formulas": [{"formula": "LaTe2", "space_group": "P4bm", "share_of_atoms": 0.5, "formation_energy_eV_per_atom": -1.642, "structure_is_from": "the Materials Project"}, {"formula": "CaSe", "space_group": "Fm-3m", "share_of_atoms": 0.333, "formation_energy_eV_per_atom": -2.337, "structure_is_from": "the Materials Project"}, {"formula": "Cu", "share_of_atoms": 0.167}], "energy_above_that_mixture_meV_per_atom": 106}, "structure": {"cell": {"a": 4.265, "b": 13.949, "c": 11.228}, "sites": [["Ca", "4c", 0, 0.2677, 0.25], ["La", "4a", 0, 0, 0], ["Cu", "4c", 0, 0.5245, 0.25], ["Te", "8f", 0, 0.3461, 0.5806], ["Se", "4c", 0, 0.9223, 0.25]], "relaxed_in": "r²SCAN+rVV10", "before_relaxation": {"source": "a calculated one from the Open Quantum Materials Database", "space_group": "Cmcm", "cell": {"a": 4.271, "b": 14.104, "c": 11.172}, "sites": [["Ca", "4c", 0, 0.268, 0.25], ["La", "4a", 0, 0, 0], ["Cu", "4c", 0, 0.5246, 0.25], ["Te", "8f", 0, 0.346, 0.5786], ["Se", "4c", 0, 0.921, 0.25]]}}, "notes_on_the_results": {"notes": ["Through its 6 Te and 2 Se, Ca shares faces with 2 Ca, edges with 4 Ca, 6 La and 3 Cu, and corners with 4 La and 4 Cu. Through its 4 Te and 2 Se, La shares edges with 6 Ca, 2 La and 4 Cu, and corners with 4 Ca and 2 La (La–Se–La 138°). Through its 2 Te and 2 Se, Cu shares edges with 3 Ca and 4 La, and corners with 4 Ca and 2 Cu (Cu–Se–Cu 113°).", "The formation energy is relative to fcc Ca, double hcp La, fcc Cu, trigonal Te and trigonal Se.", "No moments survive from a start with parallel spins.", "The band gap is indirect, from Γ to the zone-boundary point k = (0, 1, 0). The least direct gap lies at Γ. Here k is in the reciprocal axes of the conventional cell."], "on_the_method": {"known_error": "On compounds with a large volume per atom in our tests, it missed measured formation enthalpies by 0.06 eV per atom and volumes by 1.7% on average. Its competing phases and elements may have used any of our builds. Put on one zero, their energies agreed within 0.13 meV per atom in nine of ten, but about one magnetic run in fifty ended in another state."}}, "run_times": {"relaxation_and_ground_state": ["The learned potential PET-MAD, first guess at the structure, which DFT may not use (12 atoms): 13 s on 4 vCPUs (AMD EPYC).", "r²SCAN+rVV10 single point, 3 runs (12 atoms): from 15 s (48 k-points) to 24 s (108 k-points) on 4 vCPUs (AMD EPYC), summing to 59 s.", "r²SCAN+rVV10 single point (12 atoms, 192 k-points): 12 s on 16 vCPUs (AMD EPYC).", "r²SCAN+rVV10 relaxation (12 atoms, 81 k-points, 6 steps): 14 s on 16 vCPUs (AMD EPYC).", "r²SCAN+rVV10 single point with band energies (12 atoms, 80 k-points, bands at 100 k-points): 21 s on 16 vCPUs (AMD EPYC).", "r²SCAN+rVV10 single point with band energies (12 atoms, 80 k-points, bands at 9 k-points): 22 s on 4 vCPUs (AMD EPYC).", "r²SCAN+rVV10+SOC single point with band energies (12 atoms, 48 k-points, bands at 11 k-points): 19 s on 16 vCPUs (AMD EPYC).", "Together these used 24 vCPU-minutes."]}}